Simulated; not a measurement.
{"formula": "K2SrBe2Cl8", "space_group": "R-3m", "property": "band gap", "method": {"name": "HSE06, without phonons or spin–orbit coupling, but for the values that name the coupling", "program": "dft"}, "notes": ["Coordinates of k are in the reciprocal axes of the conventional cell."], "structure": {"cell": {"a": 6.676, "c": 24.791}, "sites": [["K", "6c", 0, 0, 0.2015], ["Sr", "3a", 0, 0, 0], ["Be", "6c", 0, 0, 0.4015], ["Cl", "6c", 0, 0, 0.3212], ["Cl", "18h", 0.1649, 0.8351, 0.5709]], "relaxed_in": "r²SCAN", "starting_structure": "a calculated one from the Open Quantum Materials Database"}, "values": {"band_gap_eV": 6.47, "gap_type": "indirect", "valence_top_at": "zone-boundary point k = (0, 0, 1.5)", "conduction_bottom_at": "Γ", "least_direct_gap_eV": 6.53, "least_direct_gap_at": "Γ", "band_gap_with_spin_orbit_eV": 6.43}, "ground_state": {"method": "r²SCAN", "program": "dft", "energy_above_hull_meV_per_atom": 19, "band_gap_eV": 5.79, "magnetic_order": "none"}, "notes_on_the_results": {"notes": ["The gap with spin–orbit coupling is HSE06's, less the 0.04 eV that the coupling takes from the gap in r²SCAN on this structure."], "on_the_method": {"known_error": "In our tests on 19 halides to which it gave over 6 eV, HSE06 was 2 eV narrower than the measured gap on average."}}, "run_times": {"this_property": ["HSE06 single point with band energies (13 atoms, 25 k-points, bands at 3 k-points): 14 s on 16 vCPUs (Intel Xeon).", "r²SCAN+SOC single point with band energies (13 atoms, 36 k-points, with a search for the band edges over many further k-points): 10 s on 16 vCPUs (Intel Xeon).", "Together these used 6.4 vCPU-minutes.", "Of these, the runs added for a study of the band edges with spin–orbit coupling (methods run: r²SCAN+SOC) used 2.7 vCPU-minutes.", "A calculation may also rest on runs that weren't added for it."]}}